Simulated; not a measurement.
{"formula": "InGa2N3", "space_group": "Cmc2_1", "property": "point defect", "of": {"defect": "In vacancy"}, "method": {"name": "HSE06 supercell at one k-point, with the atoms held where r²SCAN left them after a search in PBEsol, and corrected for its size", "program": "VASP 6.6.1, with our DFT code for the band gap and the permittivities, and pydefect 0.10.1 for the correction", "known_error": "This sort of defect wasn't checked systematically, but donors' levels deeper than 0.1 eV were 0.3 eV from measured ones on average, and anion vacancies' 0.5 eV."}, "notes": ["Charges from +3 to −3 were calculated, in a supercell of 72 atoms whose images lie 9.9 Å apart. There, at one mean-value k-point, away from Γ, VASP relaxed 46 defect structures with PBEsol, and then, with r²SCAN, the best at each charge that the defect held. A relaxation stops, often at its first step in the second functional, once it is predicted to gain under 4 meV more in the first or 8 meV in the second, and that gain is counted. One that runs out of steps may have up to 50 meV left. The size correction (after Kumagai and Oba) uses a static permittivity of 10.6 to 12.0 by axis.", "Each charge's spin was chosen at a k-point that splits degenerate levels, and in PBEsol unless another came close there, so a higher one may be the true one. Only the nearest neighbours are listed, so longer bonds may be left out.", "The remaining notes are on the crystal's structure and ground state.", "The gap in r²SCAN is typically 20 to 30% too narrow, by our tests."], "caution": "Some of these results are doubtful; see the notes after them.", "values": {"host_band_gap_eV": 2.16, "stable_charges": [3, 1, 0, -1, -2, -3], "further_charges_may_be_stable": true, "transition_levels": [{"charges": "+3/+1", "above_valence_band_eV": 0.78, "below_conduction_band_eV": 1.38}, {"charges": "+1/0", "above_valence_band_eV": 0.81, "below_conduction_band_eV": 1.35}, {"charges": "0/-1", "above_valence_band_eV": 1.25, "below_conduction_band_eV": 0.92}, {"charges": "-1/-2", "above_valence_band_eV": 1.43, "below_conduction_band_eV": 0.73}, {"charges": "-2/-3", "above_valence_band_eV": 1.95, "below_conduction_band_eV": 0.21}]}, "structure": {"cell": {"a": 9.919, "b": 5.72, "c": 5.335}, "sites": [["In", "4a", 0, 0.1751, 0], ["Ga", "8b", 0.1705, 0.3366, 0.4968], ["N", "4a", 0, 0.1926, 0.5935], ["N", "8b", 0.1804, 0.3467, 0.1304]], "relaxed_in": "r²SCAN", "starting_structure": "a calculated one from the Materials Project"}, "ground_state": {"method": "r²SCAN", "program": "our DFT code", "energy_above_hull_meV_per_atom": 12, "magnetic_order": "none"}, "notes_on_the_results": {"notes": ["VASP then ran HSE06 on eight of the defect's structures and on the perfect cell, with the atoms held. Those are the states that were stable in r²SCAN or might become so, and the hybrid hasn't tested any other charge. The valence-band top is the perfect cell's highest level, moved by r²SCAN's step from its k-point to the true top, and the gap of 2.2 eV is HSE06's by our DFT code.", "As the Fermi level rises through the gap, the defect's charge goes from +3 to +1, then 0, then −1, then −2, then −3. (+3/+1) lies 0.78 eV above the valence-band top and 1.38 eV below the conduction-band bottom. It takes more than one electron at once, but there the charge +2 lies 0.01 eV higher, so near that a negative U isn't shown. (+1/0) lies 0.81 eV above the valence-band top and 1.35 eV below the conduction-band bottom. (0/−1) lies 1.25 eV above the valence-band top and 0.92 eV below the conduction-band bottom. (−1/−2) lies 1.43 eV above the valence-band top and 0.73 eV below the conduction-band bottom. (−2/−3) lies 1.95 eV above the valence-band top and 0.21 eV below the conduction-band bottom.", "Counting from the valence-band top, the study from r²SCAN's energies, in the same gap, has (+3/0) at 0.65 eV; (0/−1) at 1.25 eV; (−1/−2) at 1.53 eV; (−2/−3) at 2.03 eV.", "At a charge of −3, its 4 nearest N (at first 2.16 Å away) move by 0.1 to 0.4 Å outwards. At a charge of −2, with one unpaired electron and 69% of the atoms' spin on one N, its 4 nearest N (at first 2.16 Å away) move by 0.1 to 0.4 Å outwards. At a charge of −1, with two unpaired electrons and 78% of the atoms' spin on three N, its 4 nearest N (at first 2.16 Å away) move about 0.15 Å outwards. At a charge of 0, with three unpaired electrons and 81% of the atoms' spin on four N, its 4 nearest N (at first 2.16 Å away) move about 0.15 Å outwards. At a charge of +1, one N atom nearby moves 2.3 Å, into the empty site, and then has 1 N at 1.17 Å.", "At a charge of +1, HSE06 leaves a force of 2.8 eV/Å, net of any in the perfect cell, on an atom, so that state might gain up to some tenths of an eV by relaxing.", "At a charge of −1 or above, the vacancy's holes can bond the anions around it in many ways. So further starting structures brought those anions together, or moved one towards the empty site. The most promising new structures, if any, were also relaxed in r²SCAN, and count where it finds them clearly lower. A still lower one isn't ruled out. That near the conduction-band bottom, and at so high a charge, (−2/−3) may not lie in the gap at all, given the error of the correction for the cell's size.", "The charge −1 is stable by only 0.09 eV, which is within this method's error, so it may not be stable at all."]}, "run_times": {"this_property": ["Our DFT code, r²SCAN single point (12 atoms, 72 k-points): 5 s on 4 vCPUs (Intel Xeon 6975P-C).", "Our DFT code, HSE06 single point (12 atoms, 90 k-points): 46 s on 16 vCPUs (AMD EPYC).", "Our DFT code, r²SCAN single point with band energies (12 atoms, 150 k-points, bands at 4 k-points): 10 s on 4 vCPUs (AMD EPYC 9R45).", "Our DFT code, r²SCAN DFPT Γ-point phonons, permittivity and Born charges with their ground state (12 atoms, 144 k-points, 576-point k-mesh for the density and further k-points of its own for the field's response): 6.2 min on 4 vCPUs (AMD EPYC).", "pydefect, finite-size charge corrections, 65 runs: 2 to 5 s each on 4 vCPUs (AMD EPYC), summing to 3.2 min.", "Its runs, timed or not, include those on the perfect crystal, and the semilocal search for the defect's structures."]}}